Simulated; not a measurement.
{"material": "V(110) on NiSi(011) (MnP structure)", "family": "metal films on ceramics with which they would react", "design": {"metal": "V(110)", "substrate": "NiSi(011)"}, "interface": "V(110) on NiSi(011) (MnP structure)", "metal_structure": "bcc", "model": "A clean film on a clean face, at 0 K. It is strained to a common cell with at least six of its atoms to a layer, and never to a smaller one or a multiple of that, even where the two lattices match, so it usually meets the face at many different sites. The work of adhesion is the work to part them, or twice the metal's surface energy if that is less. The contact angle follows from it by the Young–Dupré equation.", "method": "r²SCAN+rVV10 with PAW at 450 eV, in the DFT code. The learned potential PET-MAD searched for the face's reconstruction and the film's placing, and DFT relaxed the lowest that it found, with the ceramic's lower half held and the film's outer layers rigid. There is no dipole correction. Each material's crystal and surface energy, and an insulator's band edges, were calculated once beforehand, and aren't among this design's timed runs.", "check_against_measurements": {"summary": "This method failed its check. On 45 pairs that would react, changes in the work of adhesion were 1.3 J/m² from those of liquid drops, mostly read at second hand, where 0.45 was allowed and predicting none gives 0.94. Under half of the large changes had the right sign. The drops' works were divided by 0.78, for temperature. A real drop lies on the products of its reaction, while this film lies on the unreacted crystal. The angle was not scored, and the height and any barrier are unchecked.", "properties": {}}, "work_of_adhesion_J_per_m2": 4.16, "work_to_part_J_per_m2": 4.16, "work_to_part_before_sides_relax_J_per_m2": 4.58, "work_to_part_by_PET_MAD_J_per_m2": 3.73, "given_back_as_sides_relax_J_per_m2": {"film": 0.22, "ceramic": 0.2}, "contact_angle_degrees": 65, "metal_surface_energy_J_per_m2": 2.92, "ceramic_surface_energy_mean_of_both_faces_J_per_m2": 1.97, "first_layer_above_highest_ceramic_atom_angstrom": 1.77, "first_layer_to_nearest_ceramic_atom": {"V–Si": {"least_angstrom": 2.3, "mean_angstrom": 2.49, "film_atoms": 16, "film_atoms_near_the_least": 14, "near_means_within_angstrom": 0.35}, "V–Ni": {"least_angstrom": 2.56, "mean_angstrom": 2.78, "film_atoms": 16, "film_atoms_near_the_least": 14, "near_means_within_angstrom": 0.35}}, "in_the_top_angstrom_of_a_cell_of_the_bare_face": "2 Si and 4 Ni", "area_angstrom2": 99.2, "film_principal_strains": [0.0176, -0.027], "angle_as_laid_between_film_shortest_in_plane_bond_and_face_shortest_repeat_degrees": 0.0, "k_mesh": [5, 2, 1], "crystals": ["NiSi is indexed in Pnma, with a = 5.106 Å, b = 3.337 Å, c = 5.549 Å, as DFT relaxed it. It started from the Crystallography Open Database's entry 2300558, which PET-MAD relaxed first."], "structure_relaxed_by_PET_MAD": {"cell_angstrom": [[5.106, 0.0, 0.0], [0.0, 19.424, 0.0], [0.0, 0.0, 26.496]], "elements": ["Si", "Si", "Si", "Si", "Si", "Si", "Ni", "Ni", "Ni", "Ni", "Ni", "Ni", "Ni", "Ni", "Ni", "Ni", "Ni", "Ni", "Si", "Si", "Si", "Si", "Si", "Si", "Si", "Si", "Si", "Si", "Si", "Si", "Ni", "Ni", "Ni", "Ni", "Ni", "Ni", "Ni", "Ni", "Ni", "Ni", "Ni", "Ni", "Si", "Si", "Si", "Si", "Si", "Si", "Si", "Si", "Si", "Si", "Si", "Si", "Ni", "Ni", "Ni", "Ni", "Ni", "Ni", "Ni", "Ni", "Ni", "Ni", "Ni", "Ni", "Si", "Si", "Si", "Si", "Si", "Si", "V", "V", "V", "V", "V", "V", "V", "V", "V", "V", "V", "V", "V", "V", "V", "V", "V", "V", "V", "V", "V", "V", "V", "V", "V", "V", "V", "V", "V", "V", "V", "V", "V", "V", "V", "V", "V", "V", "V", "V", "V", "V", "V", "V", "V", "V", "V", "V", "V", "V", "V", "V", "V", "V", "V", "V", "V", "V", "V", "V", "V", "V", "V", "V"], "positions_angstrom": [[3.425, 2.811, 5.5], [3.425, 9.286, 5.5], [3.425, 15.76, 5.5], [4.239, 6.049, 5.501], [4.239, 12.524, 5.501], [4.239, 18.999, 5.501], [0.003, 1.52, 6.281], [0.003, 7.994, 6.281], [0.003, 14.469, 6.281], [2.553, 4.756, 6.278], [2.553, 11.231, 6.278], [2.553, 17.706, 6.278], [5.042, 4.122, 6.485], [5.042, 10.596, 6.485], [5.042, 17.071, 6.485], [2.62, 0.884, 6.486], [2.62, 7.359, 6.486], [2.62, 13.834, 6.486], [0.93, 6.051, 7.211], [0.93, 12.526, 7.211], [0.93, 19.001, 7.211], [1.627, 2.815, 7.211], [1.627, 9.289, 7.211], [1.627, 15.764, 7.211], [3.5, 4.282, 8.248], [3.5, 10.757, 8.248], [3.5, 17.232, 8.248], [4.16, 1.044, 8.248], [4.16, 7.519, 8.248], [4.16, 13.994, 8.248], [0.041, 2.973, 8.989], [0.041, 9.448, 8.989], [0.041, 15.923, 8.989], [2.513, 6.211, 8.989], [2.513, 12.686, 8.989], [2.513, 19.161, 8.989], [5.083, 5.63, 9.326], [5.083, 12.14, 9.341], [5.087, 18.582, 9.349], [2.584, 2.432, 9.301], [2.569, 8.88, 9.329], [2.588, 15.363, 9.344], [0.902, 1.113, 10.064], [0.898, 7.558, 10.16], [0.952, 14.065, 10.158], [1.596, 4.325, 10.2], [1.617, 10.809, 10.11], [1.598, 17.259, 10.222], [4.242, 2.782, 11.074], [4.193, 9.168, 11.064], [4.144, 15.719, 11.103], [3.588, 5.921, 11.108], [3.463, 12.413, 11.053], [3.478, 18.808, 11.046], [0.047, 4.633, 12.241], [0.029, 11.153, 11.844], [0.035, 17.602, 12.04], [2.539, 1.434, 11.631], [2.496, 7.876, 11.786], [2.558, 14.359, 11.975], [2.672, 3.999, 12.201], [2.633, 10.437, 12.142], [2.634, 17.029, 12.345], [4.948, 0.747, 12.098], [5.015, 7.298, 12.335], [4.997, 13.721, 12.158], [0.939, 2.575, 12.831], [0.811, 9.324, 12.84], [0.924, 15.645, 12.73], [1.739, 6.012, 12.735], [1.719, 12.405, 12.784], [1.742, 19.155, 12.775], [0.212, 1.17, 14.715], [2.778, 1.317, 14.463], [1.8, 3.783, 14.686], [0.758, 6.066, 14.865], [4.331, 3.635, 14.567], [3.498, 6.04, 14.399], [2.518, 8.435, 14.42], [1.49, 10.895, 14.657], [0.564, 13.541, 14.63], [-0.175, 8.439, 14.833], [4.023, 10.934, 14.411], [3.148, 13.42, 14.605], [2.085, 15.79, 14.804], [1.018, 18.056, 14.67], [-0.679, 15.869, 14.452], [3.61, 18.277, 14.473], [-0.655, -0.005, 16.697], [1.911, 0.01, 16.706], [0.979, 2.431, 16.726], [0.006, 4.829, 16.766], [3.528, 2.424, 16.699], [2.576, 4.87, 16.721], [1.629, 7.315, 16.751], [0.668, 9.724, 16.727], [-0.298, 12.121, 16.667], [4.154, 7.262, 16.752], [3.218, 9.728, 16.673], [2.275, 12.156, 16.69], [1.279, 14.558, 16.773], [0.3, 17.001, 16.729], [3.842, 14.576, 16.725], [2.865, 17.03, 16.732], [0.166, 1.214, 18.892], [2.719, 1.214, 18.892], [1.762, 3.642, 18.892], [0.804, 6.07, 18.892], [4.315, 3.642, 18.892], [3.357, 6.07, 18.892], [2.4, 8.499, 18.892], [1.442, 10.927, 18.892], [0.485, 13.355, 18.892], [-0.153, 8.499, 18.892], [3.996, 10.927, 18.892], [3.038, 13.355, 18.892], [2.081, 15.783, 18.892], [1.123, 18.211, 18.892], [-0.472, 15.783, 18.892], [3.676, 18.211, 18.892], [-0.632, 0.0, 20.996], [1.921, 0.0, 20.996], [0.964, 2.428, 20.996], [0.006, 4.856, 20.996], [3.517, 2.428, 20.996], [2.56, 4.856, 20.996], [1.602, 7.284, 20.996], [0.645, 9.713, 20.996], [-0.313, 12.141, 20.996], [4.155, 7.284, 20.996], [3.198, 9.713, 20.996], [2.24, 12.141, 20.996], [1.283, 14.569, 20.996], [0.326, 16.997, 20.996], [3.836, 14.569, 20.996], [2.879, 16.997, 20.996]]}, "structure_relaxed_by_DFT": {"cell_angstrom": [[5.106, 0.0, 0.0], [0.0, 19.424, 0.0], [0.0, 0.0, 26.496]], "elements": ["Si", "Si", "Si", "Si", "Si", "Si", "Ni", "Ni", "Ni", "Ni", "Ni", "Ni", "Ni", "Ni", "Ni", "Ni", "Ni", "Ni", "Si", "Si", "Si", "Si", "Si", "Si", "Si", "Si", "Si", "Si", "Si", "Si", "Ni", "Ni", "Ni", "Ni", "Ni", "Ni", "Ni", "Ni", "Ni", "Ni", "Ni", "Ni", "Si", "Si", "Si", "Si", "Si", "Si", "Si", "Si", "Si", "Si", "Si", "Si", "Ni", "Ni", "Ni", "Ni", "Ni", "Ni", "Ni", "Ni", "Ni", "Ni", "Ni", "Ni", "Si", "Si", "Si", "Si", "Si", "Si", "V", "V", "V", "V", "V", "V", "V", "V", "V", "V", "V", "V", "V", "V", "V", "V", "V", "V", "V", "V", "V", "V", "V", "V", "V", "V", "V", "V", "V", "V", "V", "V", "V", "V", "V", "V", "V", "V", "V", "V", "V", "V", "V", "V", "V", "V", "V", "V", "V", "V", "V", "V", "V", "V", "V", "V", "V", "V", "V", "V", "V", "V", "V", "V"], "positions_angstrom": [[3.425, 2.811, 5.5], [3.425, 9.286, 5.5], [3.425, 15.76, 5.5], [4.239, 6.049, 5.501], [4.239, 12.524, 5.501], [4.239, 18.999, 5.501], [0.003, 1.52, 6.281], [0.003, 7.994, 6.281], [0.003, 14.469, 6.281], [2.553, 4.756, 6.278], [2.553, 11.231, 6.278], [2.553, 17.706, 6.278], [5.042, 4.122, 6.485], [5.042, 10.596, 6.485], [5.042, 17.071, 6.485], [2.62, 0.884, 6.486], [2.62, 7.359, 6.486], [2.62, 13.834, 6.486], [0.93, 6.051, 7.211], [0.93, 12.526, 7.211], [0.93, 19.001, 7.211], [1.627, 2.815, 7.211], [1.627, 9.289, 7.211], [1.627, 15.764, 7.211], [3.5, 4.282, 8.248], [3.5, 10.757, 8.248], [3.5, 17.232, 8.248], [4.16, 1.044, 8.248], [4.16, 7.519, 8.248], [4.16, 13.994, 8.248], [0.041, 2.973, 8.989], [0.041, 9.448, 8.989], [0.041, 15.923, 8.989], [2.513, 6.211, 8.989], [2.513, 12.686, 8.989], [2.513, 19.161, 8.989], [5.079, 5.625, 9.315], [5.075, 12.127, 9.329], [5.08, 18.571, 9.328], [2.587, 2.432, 9.308], [2.576, 8.874, 9.324], [2.589, 15.356, 9.333], [0.901, 1.102, 10.044], [0.901, 7.552, 10.147], [0.937, 14.058, 10.124], [1.598, 4.33, 10.172], [1.619, 10.808, 10.089], [1.598, 17.258, 10.192], [4.248, 2.714, 11.086], [4.199, 9.125, 11.076], [4.158, 15.662, 11.119], [3.575, 5.894, 11.113], [3.456, 12.372, 11.054], [3.484, 18.776, 11.056], [0.045, 4.606, 12.144], [0.028, 11.125, 11.829], [0.038, 17.564, 12.035], [2.531, 1.391, 11.637], [2.505, 7.835, 11.792], [2.54, 14.31, 11.931], [2.669, 3.941, 12.169], [2.633, 10.404, 12.118], [2.628, 16.972, 12.307], [4.977, 0.704, 12.069], [5.035, 7.271, 12.321], [4.989, 13.676, 12.125], [0.928, 2.553, 12.818], [0.813, 9.308, 12.821], [0.924, 15.594, 12.711], [1.728, 5.956, 12.71], [1.71, 12.368, 12.755], [1.75, 19.1, 12.764], [0.227, 1.157, 14.722], [2.804, 1.317, 14.435], [1.81, 3.787, 14.655], [0.774, 6.065, 14.864], [4.343, 3.626, 14.536], [3.494, 6.027, 14.383], [2.484, 8.38, 14.396], [1.499, 10.883, 14.657], [0.56, 13.52, 14.589], [-0.216, 8.463, 14.81], [4.043, 10.922, 14.419], [3.16, 13.407, 14.557], [2.066, 15.738, 14.804], [1.01, 18.029, 14.665], [-0.682, 15.858, 14.442], [3.614, 18.261, 14.464], [-0.651, -0.002, 16.677], [1.917, 0.014, 16.675], [0.988, 2.424, 16.705], [0.003, 4.811, 16.728], [3.54, 2.415, 16.645], [2.59, 4.861, 16.679], [1.623, 7.31, 16.713], [0.663, 9.726, 16.707], [-0.293, 12.12, 16.635], [4.155, 7.254, 16.707], [3.221, 9.735, 16.625], [2.284, 12.136, 16.661], [1.281, 14.55, 16.742], [0.305, 17.004, 16.696], [3.842, 14.567, 16.663], [2.88, 17.034, 16.699], [0.175, 1.213, 18.767], [2.728, 1.213, 18.767], [1.77, 3.641, 18.767], [0.813, 6.069, 18.767], [4.324, 3.641, 18.767], [3.366, 6.069, 18.767], [2.409, 8.497, 18.767], [1.451, 10.925, 18.767], [0.494, 13.353, 18.767], [-0.144, 8.497, 18.767], [4.004, 10.925, 18.767], [3.047, 13.353, 18.767], [2.09, 15.781, 18.767], [1.132, 18.209, 18.767], [-0.464, 15.781, 18.767], [3.685, 18.209, 18.767], [-0.623, -0.001, 20.872], [1.93, -0.001, 20.872], [0.973, 2.427, 20.872], [0.015, 4.855, 20.872], [3.526, 2.427, 20.872], [2.568, 4.855, 20.872], [1.611, 7.283, 20.872], [0.653, 9.711, 20.872], [-0.304, 12.139, 20.872], [4.164, 7.283, 20.872], [3.207, 9.711, 20.872], [2.249, 12.139, 20.872], [1.292, 14.567, 20.872], [0.334, 16.995, 20.872], [3.845, 14.567, 20.872], [2.888, 16.995, 20.872]]}, "notes_on_the_results": {"warnings": ["The ceramic itself would cleave for less than the work of adhesion, at 3.94 J/m².", "By PET-MAD's energies of known phases, these two would react, by 0.28 eV an atom. This is their contact before any new phase has grown."]}, "run_times": ["search of a film's placings with PET-MAD (136 atoms): 120 s on 16 vCPUs (AMD EPYC).", "r²SCAN+rVV10 relaxation of a slab, 5 runs (64 to 136 atoms): 150 to 758 s each on 16 vCPUs (Intel Xeon)."]}